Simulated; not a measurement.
{"formula": "Rb2LaCeS4", "space_group": "P2/m", "property": "relaxed structure and formation energy", "method": {"name": "r²SCAN+rVV10", "program": "dft", "known_error": "On compounds with a large volume per atom in our tests, it missed measured formation enthalpies by 0.06 eV per atom and volumes by 1.7% on average. Its competing phases and elements may have used any of our builds. Put on one zero, their energies agreed within 0.13 meV per atom in nine of ten, but about one magnetic run in fifty ended in another state."}, "notes": ["A learned potential took the relaxation's first steps, and DFT finished it. No distortion of lower symmetry was looked for, except any that an order of spins or orbitals brings, so the crystal may be unstable against one.", "The hull is built from a list of measured and predicted phases of these elements, in the same method. Most of those were relaxed by a learned potential and then loosely by DFT, which in a few left the potential's cell as it was.", "A label such as Rb1 counts that element's sites, in the structure's order.", "The formation energy is relative to bcc Rb, double hcp La, fcc Ce and orthorhombic S₈.", "Our list of phases has no other structure of this formula, so none was compared.", "r²SCAN leaves the 4f electron of trivalent Ce at the Fermi level, which can make an insulator a metal. A partly filled 4f shell has several states in r²SCAN, and a calculation can end in one that is up to 0.1 eV per atom above the lowest.", "r²SCAN+rVV10 can choose the wrong magnetic order, or give one to a crystal that really has none.", "The moment on Ce is the spin alone, without the orbital moment, which opposes the spin and is usually larger."], "caution": "Some of these results are doubtful; see the notes after them.", "values": {"formation_energy_eV_per_atom": -2.159, "energy_above_hull_meV_per_atom": 0, "cohesive_energy_eV_per_atom": 4.98, "band_gap_eV": 0.86, "gap_is_direct": true, "least_direct_gap_eV": 0.86, "density_g_per_cm3": 4.0, "volume_Å3_per_atom": 29.97, "magnetic_order": "ferromagnetic", "kind_of_order_is_decided_in_this_method": false, "net_moment_μB_per_formula_unit": 1.0, "dimensions_of_bonding": 3, "is_polar": false, "nearest_neighbours_Å": {"Ce–S": 2.88, "La–S": 2.91, "Rb–S": 3.35}, "neighbours": {"Rb1": "6 S (4 at 3.36 and 2 at 3.37 Å) [RbS₆ octahedron, angles 79 to 101°]", "Rb2": "6 S at 3.35 Å [RbS₆ octahedron, angles 79 to 101°]", "La": "6 S at 2.91 Å [LaS₆ octahedron, angles 85 to 95°]", "Ce": "6 S (2 at 2.88 and 4 at 2.89 Å) [CeS₆ octahedron, angles 85 to 95°]", "S1": "1 Ce at 2.88 Å, 2 La at 2.91 Å and 3 Rb (2 at 3.35 and 1 at 3.37 Å)", "S2": "2 Ce at 2.89 Å, 1 La at 2.91 Å and 3 Rb (1 at 3.35 and 2 at 3.36 Å)"}, "lowest_mixture_of_other_formulas": [{"formula": "RbCeS2", "space_group": "R-3m", "share_of_atoms": 0.5, "formation_energy_eV_per_atom": -2.128, "structure_is_from": "the Materials Project"}, {"formula": "RbLaS2", "space_group": "R-3m", "share_of_atoms": 0.5, "formation_energy_eV_per_atom": -2.191, "structure_is_from": "the Materials Project"}], "energy_above_that_mixture_meV_per_atom": 0}, "structure": {"cell": {"a": 7.394, "b": 4.271, "c": 7.984, "beta": 108}, "sites": [["Rb", "1a", 0, 0, 0], ["Rb", "1e", 0.5, 0.5, 0], ["La", "1f", 0, 0.5, 0.5], ["Ce", "1g", 0.5, 0, 0.5], ["S", "2m", 0.236, 0, 0.7006], ["S", "2n", 0.2692, 0.5, 0.3003]], "relaxed_in": "r²SCAN+rVV10", "before_relaxation": {"source": "a calculated one from the Alexandria database", "space_group": "P2/m", "cell": {"a": 7.433, "b": 4.292, "c": 8.066, "beta": 107.88}, "sites": [["Rb", "1a", 0, 0, 0], ["Rb", "1e", 0.5, 0.5, 0], ["La", "1f", 0, 0.5, 0.5], ["Ce", "1g", 0.5, 0, 0.5], ["S", "2m", 0.2355, 0, 0.6973], ["S", "2n", 0.2714, 0.5, 0.3041]]}}, "notes_on_the_results": {"notes": ["The lowest orders that were compared lie within 1 meV per magnetic atom of each other, so in this method the crystal would order only below about 10 K, if at all, unless other pairs of spins couple more strongly.", "Through its 6 S, La shares edges with 2 La and 4 Ce. Through its 6 S, Ce shares edges with 4 La and 2 Ce. That count leaves out Rb.", "The magnetic order is undecided, since the lowest states are too close to rank with confidence.", "The band gap is direct, at the zone-boundary point k = (0.5, 0.5, −0.5). Both edges of the gap belong to the majority spin. Here k is in the reciprocal axes of the conventional cell.", "Beside the open 4f shell of trivalent Ce, the gap in r²SCAN+rVV10 usually opens at the 4f levels, and one of this size was typically a third of HSE06's in our tests."]}, "run_times": {"relaxation_and_ground_state": ["The learned potential PET-MAD, first guess at the structure, which DFT may not use (8 atoms): 17 s on 4 vCPUs (AMD EPYC).", "r²SCAN+rVV10 single point, 2 runs (8 atoms): 11 s (80 k-points, light settings) and 32 s (36 k-points, spin-polarised) on 4 vCPUs (Intel Xeon).", "r²SCAN+rVV10 single point, 5 runs (16 atoms, spin-polarised): from 5 s to 17 s (both of those: 40 k-points, light settings) on 16 vCPUs, summing to 57 s.", "r²SCAN+rVV10 relaxation (8 atoms, 80 k-points, spin-polarised, 4 steps): 35 s on 16 vCPUs (AMD EPYC).", "r²SCAN+rVV10 single point, 6 runs (spin-polarised): from 24 s (16 atoms, 40 k-points, light settings) to 34 s (8 atoms, 168 k-points) on 16 vCPUs, summing to 2.7 min.", "r²SCAN+rVV10 single point, 3 runs (8 atoms, spin-polarised, light settings): from 59 s (80 k-points) to 74 s (96 k-points) on 4 vCPUs (Intel Xeon), summing to 3.2 min.", "r²SCAN+rVV10 single point with band energies, 2 runs (8 atoms, 160 k-points, spin-polarised): 51 s (bands at 25 k-points) and 80 s (bands at 169 k-points) on 16 vCPUs (Intel Xeon).", "Together these used 2.0 vCPU-hours."]}}